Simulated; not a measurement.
{"formula": "Sr2Au4Zn5", "space_group": "Fmmm", "property": "Bader charges", "method": {"name": "r²SCAN, with Bader's analysis of the density", "program": "our DFT code", "known_error": "In our tests on over 100 crystals, our DFT code's and VASP's mean charges of an element differed by 0.01 e in the median, and by about 0.3 e at most, in perchlorates, where our DFT code's match a calculation with all the electrons."}, "notes": ["A Bader charge is not an oxidation state: in a salt it's usually smaller, and in an alloy it also counts how the atoms share the space.", "Our own script averages the atoms' charges, and gives any maximum of the density on a bond between two like atoms of a non-metal or metalloid to those atoms.", "Electrons between the atoms, as in an electride, count as an atom's unless the density has a maximum there.", "The values leave out spin–orbit coupling."], "values": {"mean_charges_e": {"Sr": 1.43, "Au": -0.97, "Zn": 0.21}, "mean_basin_volumes_Å3": {"Sr": 19.5, "Au": 26.0, "Zn": 16.9}}, "structure": {"cell": {"a": 5.64, "b": 9.938, "c": 16.239}, "sites": [["Sr", "8i", 0, 0, 0.3554], ["Au", "16m", 0, 0.1576, 0.1287], ["Zn", "4a", 0, 0, 0], ["Zn", "8e", 0.25, 0.25, 0], ["Zn", "8f", 0.25, 0.25, 0.25]], "relaxed_in": "r²SCAN", "starting_structure": "a calculated one from the Alexandria database"}, "ground_state": {"method": "r²SCAN", "program": "our DFT code", "energy_above_hull_meV_per_atom": 28, "magnetic_order": "none"}, "run_times": {"this_property": ["Our DFT code, r²SCAN single point with Bader charges (11 atoms, 405 k-points): 50 s on 4 vCPUs (AMD EPYC)."]}}